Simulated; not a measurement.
{"subject": "A step of wet etching: the Si–Si bond of Si(SiH₃)₂F–SiH₃, attacked in water by F⁻ with NH₄⁺, with 3 further water molecules", "context": "The cluster is a free molecule that stands for one site of silicon, with no lattice to hold it. The etchant is met in ammonium fluoride. Clusters and etchants are crossed systematically, so this needn't be a workable etch, and one step's rate isn't a film's etch rate.", "cluster_smiles": "F[Si:1]([SiH3])([SiH3])[SiH3:2]", "etchant_smiles": "[F-:3].[NH4+]", "numbered_atoms": "1 is the centre, 2 leaves it, and 3 or an atom like it attacks. Protons on N, O, S and halogens are free to move, so the names are of the starting forms.", "total_charge": 0, "method": {"search": "A learned potential (OrbMol-v2), with a correction for the solvent that we fitted to DFT, searched at random for the complexes, intermediates and saddles, with protons passing directly or by way of the other molecules. It kept only paths on which the named etchant breaks the named bond, though a water may bind the centre too, and which leave the cluster's other bonds whole. So an attack by another of the molecules, on another bond or on a capping group may be faster. Most of that search ran on a quicker network that we taught to copy the potential, which then refined the lowest. All structures are closed shells, so no path by way of radicals, or of the solid's own electrons and holes, was searched.", "structures_and_vibrations": "B3LYP-D4 in PySCF, in a C-PCM continuum of water with SMD's radii (but at least 2 Å for metals), then converged the lowest candidates, followed each saddle downhill to both its ends by relaxations in short steps, and gave the vibrations, by differences of its forces. Its basis is def2-SVP on H to F, and def2-TZVP on heavier atoms without the main groups' f functions, with diffuse functions on N, chalcogens and halogens. Every structure, vibration and energy here is from DFT or beyond. ", "energies": "Final energies are single points by PySCF, in the def2-TZVPD basis with density fitting, in SMD's continuum of water at 25 °C, with SMD18's radii for Br and I and at least 2 Å for each metal. Elements past Kr have def2's scalar-relativistic core potentials, and there is no other relativity, no spin–orbit coupling and no counterpoise correction. The second continuum is C-PCM, with 1.2 times the van der Waals radii (1.32 Å for H, and at least 2.4 Å for metals) and no surface tensions. The values in a vacuum are on the same structures. There most ions with two or more negative charges don't bind their last electrons, which only the basis holds in. CCSD(T) is a composite estimate of its basis limit in a vacuum, with ωB97M-V's solvation energy added: Hartree–Fock in quadruple zeta, MP2's correlation extrapolated from triple and quadruple zeta (both by PySCF), and Psi4's DLPNO-CCSD(T) less its local MP2 in triple zeta, with its normal cut-offs, but for a tight one on pairs and looser ones on triples. The bases are jun-cc-pV(n+d)Z for H, B to F and Al to Cl, cc-pwCVnZ for the d block, and aug-cc-pwCVnZ less its highest diffuse shell for the heavier p block, with core potentials from Cu on. The d block's outer cores and the heavier p block's d shells are correlated, and other cores are frozen. On 14 small reactions of ours, the local approximation was 0.014 eV (0.6% of their mean size) from canonical CCSD(T) on average, and at most 0.04 eV (3%), and bound every complex a little too weakly.", "charges_and_bond_orders": "Charges, Wiberg's bond orders (both in intrinsic atomic orbitals) and frontier levels are ωB97M-V's in SMD. Atoms are numbered by their lines in that point's own structure, and angles are in degrees.", "free_energies": "A free energy adds to each method's energy the zero-point and thermal terms of a rigid rotor and harmonic oscillator, with Grimme's free-rotor entropy for soft modes, at 1 mol/L. Each state is the lowest arrangement that was found for it, with no symmetry number or entropy of conformers, so values are for one bond. Changes of conformer and of hydrogen bonds, the moves of protons away from an intermediate's centre or within the reactants' and products' complexes, and a metal's uptake of water are all taken to be fast.", "barriers_and_rates": "The barrier is the largest rise in free energy along the path, from the separate reactants, their complex, or any intermediate that is reached before that rise's top. B3LYP-D4, with estimated thermal terms, judges which minima off the path are so reached. But where such a minimum seemed deep enough to raise the barrier, and its way in lay within about 30 kJ/mol of that top, ωB97M-V at 25 °C settles it for all methods. Every method's barrier is along the path that is lowest by ωB97M-V, which needn't be its own lowest. Rates are Eyring's, with no tunnelling or recrossing. The continuum is that of pure water at 25 °C at every temperature, which is a rough stand-in for a hot or concentrated bath, and its own entropy is counted in the energy. Bringing molecules together costs a gas's entropy here, so a barrier from the separate reactants probably grows too fast with temperature, by roughly 15 kJ/mol in 100 K, and these rates give no reliable activation energy."}, "known_errors": "These calculations missed their check against measurements, in every method. On 31 measured rates of molecules in water, ωB97M-V's barriers are 13 kJ/mol (17%) off on average, which is over a hundredfold in rate. It orders 49 of 53 clearly different pairs of molecules' rates rightly, but its differences are about as far off as the measured ones are large. Against 19 etch rates of Si, Ge and their compounds, each taken as one site's barrier, it's 27 kJ/mol (30%) off, and orders only 16 of 21 clear pairs rightly, so it doesn't predict selectivities. Its 22 activation energies are 30 kJ/mol (51%) too low on average. No molecule tested an oxidation, fluoride's attack on Si, or any bond of Si or Ge but Si–O, and nothing tested HfO₂, ZrO₂, a low-k film or any III–V compound but AlN. For Si–Si and Si–H bonds, ωB97M-V's barriers are 4 kJ/mol (5%) off on average against five etch rates of silicon, in baths with no oxidant. In our own tests, three new searches in place of the one, with an earlier and less thorough way of following them up, moved 102 barriers by 4 kJ/mol (6%) on average, 13 of them by over 10, and by at most 26. Converging and vibrating the structures again in a triple-zeta basis on every atom moved 21 smaller cases' barriers by 1.2 kJ/mol (1.4%) on average, and by at most 4. The forces leave out the grid's response. Adding it, on a finer grid, moved 34 structures' free energies by 0.3 kJ/mol on average (0.4% of a typical barrier), and by at most 3.", "separate_reactants": {"about": "The zero of every level is the cluster alone at 1 mol/L, and the etchant together with its waters at 1 mol/L, each in the continuum. That leaves out the coming together of F⁻ and NH₄⁺ from a dilute bath, whose free energy is −6 kJ/mol by ωB97M-V at 1 mol/L, from three waters round each. The etchant's waters are arranged as in a further search, for forms with fewer hydrogen bonds, whose softer vibrations lower the free energy. ", "cluster": {"centre": "Si2", "centre's_charge": 0.55, "centre's_neighbours": [{"atoms": "Si2–Si5", "group": "SiH₃, which leaves", "length_ang": 2.353, "bond_order": 0.97, "charge": 0.38}, {"atoms": "Si2–F1", "group": "F", "length_ang": 1.655, "bond_order": 0.59, "charge": -0.59, "hydrogen_bonds_accepted": 0, "angle_from_the_leaving_atom": 108}, {"atoms": "Si2–Si3", "group": "SiH₃", "length_ang": 2.353, "bond_order": 0.97, "charge": 0.38, "angle_from_the_leaving_atom": 111}, {"atoms": "Si2–Si4", "group": "SiH₃", "length_ang": 2.353, "bond_order": 0.97, "charge": 0.38, "angle_from_the_leaving_atom": 111}], "highest_filled_eV": -9.659, "lowest_empty_eV": 0.557}, "etchant_with_its_waters": {"molecules": "F⁻ + NH₄⁺ + 3 H₂O", "highest_filled_eV": -11.274, "imaginary_modes_counted_as_real_per_cm": ["50i", "33i", "23i", "15i"]}}, "mechanism": "associative: the centre takes a new group, and the bond breaks afterwards", "lowest_path_found": [{"point": "the reactants' complex", "molecules": "Si₄H₉F + F⁻ + NH₄⁺ + 3 H₂O", "free_energy_at_25_C_kJ_per_mol": {"ωB97M-V": 14.4, "PBE0-D3(BJ)": 21.2, "r²SCAN-D4": 18.8, "LC-ωPBE-D3(BJ)": 19.7, "ωB97M-V in C-PCM": 16.1}, "energy_without_thermal_terms_by_ωB97M-V_kJ_per_mol": -61.4, "centre": "Si2", "centre's_charge": 0.56, "centre's_neighbours": [{"atoms": "Si2–Si5", "group": "SiH₃, which leaves", "length_ang": 2.344, "bond_order": 0.97, "charge": 0.39}, {"atoms": "Si2–F1", "group": "F", "length_ang": 1.69, "bond_order": 0.52, "charge": -0.63, "hydrogen_bonds_accepted": 0, "angle_from_the_leaving_atom": 103}, {"atoms": "Si2–Si3", "group": "SiH₃", "length_ang": 2.345, "bond_order": 0.97, "charge": 0.39, "angle_from_the_leaving_atom": 115}, {"atoms": "Si2–Si4", "group": "SiH₃", "length_ang": 2.345, "bond_order": 0.97, "charge": 0.39, "angle_from_the_leaving_atom": 115}]}, {"point": "saddle 1", "what": "Between the two ends of its descents, Si2–F6 forms.", "unstable_mode_per_cm": "57i", "that_mode_mostly_changes": ["Si2–F6"], "free_energy_at_25_C_kJ_per_mol": {"ωB97M-V": 60.6, "PBE0-D3(BJ)": 66.8, "r²SCAN-D4": 63.4, "LC-ωPBE-D3(BJ)": 65.7, "ωB97M-V in C-PCM": 58.0}, "energy_without_thermal_terms_by_ωB97M-V_kJ_per_mol": -19.4, "centre": "Si2", "centre's_charge": 0.51, "centre's_neighbours": [{"atoms": "Si2–Si5", "group": "SiH₃, which leaves", "length_ang": 2.357, "bond_order": 0.97, "charge": 0.39}, {"atoms": "Si2–F1", "group": "F", "length_ang": 1.684, "bond_order": 0.55, "charge": -0.59, "hydrogen_bonds_accepted": 1, "angle_from_the_leaving_atom": 102}, {"atoms": "Si2–Si3", "group": "SiH₃", "length_ang": 2.357, "bond_order": 0.97, "charge": 0.4, "angle_from_the_leaving_atom": 113}, {"atoms": "Si2–Si4", "group": "SiH₃", "length_ang": 2.356, "bond_order": 0.97, "charge": 0.41, "angle_from_the_leaving_atom": 122}, {"atoms": "Si2–F6", "group": "F", "length_ang": 3.274, "bond_order": 0, "charge": -0.71, "hydrogen_bonds_accepted": 2, "angle_from_the_leaving_atom": 79}]}, {"point": "intermediate 1", "what": "an adduct", "molecules": "Si₄H₉F₂⁻ + NH₄⁺ + 3 H₂O", "free_energy_at_25_C_kJ_per_mol": {"ωB97M-V": 15.0, "PBE0-D3(BJ)": 20.7, "r²SCAN-D4": 19.5, "LC-ωPBE-D3(BJ)": 21.2, "ωB97M-V in C-PCM": 12.3}, "energy_without_thermal_terms_by_ωB97M-V_kJ_per_mol": -60.3, "centre": "Si2", "centre's_charge": 0.58, "centre's_neighbours": [{"atoms": "Si2–Si5", "group": "SiH₃, which leaves", "length_ang": 2.342, "bond_order": 0.96, "charge": 0.38}, {"atoms": "Si2–F1", "group": "F", "length_ang": 2.189, "bond_order": 0.19, "charge": -0.66, "hydrogen_bonds_accepted": 2, "angle_from_the_leaving_atom": 79}, {"atoms": "Si2–Si3", "group": "SiH₃", "length_ang": 2.343, "bond_order": 0.96, "charge": 0.39, "angle_from_the_leaving_atom": 117}, {"atoms": "Si2–Si4", "group": "SiH₃", "length_ang": 2.343, "bond_order": 0.96, "charge": 0.39, "angle_from_the_leaving_atom": 117}, {"atoms": "Si2–F6", "group": "F", "length_ang": 1.711, "bond_order": 0.49, "charge": -0.65, "hydrogen_bonds_accepted": 0, "angle_from_the_leaving_atom": 101}]}, {"point": "held point 1", "what": "No lower saddle was found for this part, in which Si2–Si5 breaks. In its place this is the structure relaxed with Si2–Si5 held apart, from which DFT falls to the bonded side when it's let go.", "force_left_on_that_bond_eV_per_ang": 0.12, "free_energy_at_25_C_kJ_per_mol": {"ωB97M-V": 83.4, "PBE0-D3(BJ)": 91.7, "r²SCAN-D4": 88.5, "LC-ωPBE-D3(BJ)": 107.7, "ωB97M-V in C-PCM": 77.0}, "energy_without_thermal_terms_by_ωB97M-V_kJ_per_mol": 14.5, "centre": "Si2", "centre's_charge": 1.13, "centre's_neighbours": [{"atoms": "Si2–Si5", "group": "SiH₃, which leaves", "length_ang": 3.816, "bond_order": 0.07, "charge": -0.27}, {"atoms": "Si2–F1", "group": "F", "length_ang": 1.633, "bond_order": 0.61, "charge": -0.58, "hydrogen_bonds_accepted": 0, "angle_from_the_leaving_atom": 99}, {"atoms": "Si2–Si3", "group": "SiH₃", "length_ang": 2.353, "bond_order": 0.94, "charge": 0.34, "angle_from_the_leaving_atom": 66}, {"atoms": "Si2–Si4", "group": "SiH₃", "length_ang": 2.353, "bond_order": 0.94, "charge": 0.34, "angle_from_the_leaving_atom": 68}, {"atoms": "Si2–F6", "group": "F", "length_ang": 1.644, "bond_order": 0.59, "charge": -0.6, "hydrogen_bonds_accepted": 0, "angle_from_the_leaving_atom": 160}], "other_imaginary_modes_counted_as_real_per_cm": ["8i"]}, {"point": "intermediate 2", "what": "an intermediate with the bond broken and a new group on the centre", "molecules": "Si₃H₆F₂ + SiH₃⁻ + NH₄⁺ + 3 H₂O", "free_energy_at_25_C_kJ_per_mol": {"ωB97M-V": 79.2, "PBE0-D3(BJ)": 94.3, "r²SCAN-D4": 90.7, "LC-ωPBE-D3(BJ)": 106.0, "ωB97M-V in C-PCM": 73.1}, "energy_without_thermal_terms_by_ωB97M-V_kJ_per_mol": 4.8, "centre": "Si2", "centre's_charge": 1.14, "centre's_neighbours": [{"atoms": "Si2–Si5", "group": "SiH₃, which leaves", "length_ang": 4.07, "bond_order": 0, "charge": -0.28}, {"atoms": "Si2–F1", "group": "F", "length_ang": 1.648, "bond_order": 0.59, "charge": -0.6, "hydrogen_bonds_accepted": 0, "angle_from_the_leaving_atom": 99}, {"atoms": "Si2–Si3", "group": "SiH₃", "length_ang": 2.352, "bond_order": 0.94, "charge": 0.35, "angle_from_the_leaving_atom": 68}, {"atoms": "Si2–Si4", "group": "SiH₃", "length_ang": 2.351, "bond_order": 0.94, "charge": 0.36, "angle_from_the_leaving_atom": 68}, {"atoms": "Si2–F6", "group": "F", "length_ang": 1.641, "bond_order": 0.6, "charge": -0.59, "hydrogen_bonds_accepted": 0, "angle_from_the_leaving_atom": 161}]}, {"point": "saddle 2", "what": "Between the two ends of its descents, Si2–O8 forms and H24 moves from O8 to Si5.", "unstable_mode_per_cm": "326i", "that_mode_mostly_changes": ["Si5–H24", "O8–H24"], "free_energy_at_25_C_kJ_per_mol": {"ωB97M-V": 87.3, "PBE0-D3(BJ)": 97.9, "r²SCAN-D4": 91.6, "LC-ωPBE-D3(BJ)": 108.2, "ωB97M-V in C-PCM": 81.4}, "energy_without_thermal_terms_by_ωB97M-V_kJ_per_mol": 27.6, "centre": "Si2", "centre's_charge": 1.15, "centre's_neighbours": [{"atoms": "Si2–Si5", "group": "SiH₃, which leaves", "length_ang": 4.527, "bond_order": 0, "charge": -0.13}, {"atoms": "Si2–F1", "group": "F", "length_ang": 1.646, "bond_order": 0.6, "charge": -0.59, "hydrogen_bonds_accepted": 0, "angle_from_the_leaving_atom": 119}, {"atoms": "Si2–Si3", "group": "SiH₃", "length_ang": 2.347, "bond_order": 0.93, "charge": 0.33, "angle_from_the_leaving_atom": 78}, {"atoms": "Si2–Si4", "group": "SiH₃", "length_ang": 2.355, "bond_order": 0.93, "charge": 0.32, "angle_from_the_leaving_atom": 63}, {"atoms": "Si2–F6", "group": "F", "length_ang": 1.698, "bond_order": 0.51, "charge": -0.64, "hydrogen_bonds_accepted": 0, "angle_from_the_leaving_atom": 147}, {"atoms": "Si2–O8", "group": "OH₂", "length_ang": 2.116, "bond_order": 0.29, "charge": -0.74, "hydrogen_bonds_accepted": 1, "angle_from_the_leaving_atom": 37}], "other_changing_bonds": [{"atoms": "Si5–H24", "length_ang": 1.989, "bond_order": 0.39}, {"atoms": "O8–H24", "length_ang": 1.122, "bond_order": 0.52}], "other_imaginary_modes_counted_as_real_per_cm": ["49i"]}, {"point": "the products' complex", "molecules": "Si₃H₇OF₂⁻ + SiH₄ + NH₄⁺ + 2 H₂O", "free_energy_at_25_C_kJ_per_mol": {"ωB97M-V": -75.4, "PBE0-D3(BJ)": -47.1, "r²SCAN-D4": -62.7, "LC-ωPBE-D3(BJ)": -56.2, "ωB97M-V in C-PCM": -80.6}, "energy_without_thermal_terms_by_ωB97M-V_kJ_per_mol": -147.5, "centre": "Si2", "centre's_charge": 1.18, "centre's_neighbours": [{"atoms": "Si2–Si5", "group": "SiH₄, which leaves", "length_ang": 4.807, "bond_order": 0, "charge": 0.58}, {"atoms": "Si2–F1", "group": "F", "length_ang": 1.747, "bond_order": 0.46, "charge": -0.67, "hydrogen_bonds_accepted": 0}, {"atoms": "Si2–Si3", "group": "SiH₃", "length_ang": 2.357, "bond_order": 0.91, "charge": 0.3}, {"atoms": "Si2–Si4", "group": "SiH₃", "length_ang": 2.356, "bond_order": 0.91, "charge": 0.3}, {"atoms": "Si2–F6", "group": "F", "length_ang": 1.814, "bond_order": 0.38, "charge": -0.63, "hydrogen_bonds_accepted": 1}, {"atoms": "Si2–O9", "group": "OH", "length_ang": 1.704, "bond_order": 0.67, "charge": -0.87, "hydrogen_bonds_accepted": 1}]}], "barrier": {"at_25_C_kJ_per_mol": {"ωB97M-V": 87.3, "PBE0-D3(BJ)": 97.9, "r²SCAN-D4": 91.6, "LC-ωPBE-D3(BJ)": 108.2, "ωB97M-V in C-PCM": 81.4}, "range_over_the_methods_kJ_per_mol": 26.8, "that_range_as_percent_of_ωB97M-V's_barrier": 31, "by_ωB97M-V_it_runs": "from the separate reactants to saddle 2", "its_parts_by_ωB97M-V_kJ_per_mol": {"energy_in_a_vacuum": -9.4, "the_continuum": 36.9, "zero_point_energy": -3.0, "thermal_enthalpy": -3.1, "minus_T_times_entropy": 65.9}, "the_same_rise_by_the_structures'_B3LYP-D4_kJ_per_mol": 115.6}, "rates": [{"celsius": 25, "barrier_by_ωB97M-V_kJ_per_mol": 87.3, "log10_of_the_rate_per_second_with_1_mol_per_L_of_etchant_with_its_parts_together": {"ωB97M-V": -2.5, "PBE0-D3(BJ)": -4.4, "r²SCAN-D4": -3.3, "LC-ωPBE-D3(BJ)": -6.2, "ωB97M-V in C-PCM": -1.5}}, {"celsius": 80, "barrier_by_ωB97M-V_kJ_per_mol": 98.7, "log10_of_the_rate_per_second_with_1_mol_per_L_of_etchant_with_its_parts_together": {"ωB97M-V": -1.7, "PBE0-D3(BJ)": -3.3, "r²SCAN-D4": -2.4, "LC-ωPBE-D3(BJ)": -4.8, "ωB97M-V in C-PCM": -0.8}}], "net_reaction": {"about": "That bond's reaction with the neutral reagent, between separate molecules in the continuum with no explicit water, each at 1 mol/L but for water, which is pure. Against eight measured equilibria, ωB97M-V's net reactions are 28 kJ/mol (109%) too favourable for the four in which HF replaces a borate's OH, and 6 (47%) off on average for the rest. Against the NBS tables (Wagman et al., J. Phys. Chem. Ref. Data 11, Suppl. 2, 1982), ωB97M-V in SMD hydrates a lone HF 14 kJ/mol (43%) too weakly, and a water 4 kJ/mol (16%) too strongly, which by itself makes the side with HF too high.", "smiles": "F + F[Si]([SiH3])([SiH3])[SiH3] >> F[Si](F)([SiH3])[SiH3] + [SiH4]", "free_energy_at_25_C_kJ_per_mol": {"ωB97M-V": -130.2, "PBE0-D3(BJ)": -105.8, "r²SCAN-D4": -123.8, "LC-ωPBE-D3(BJ)": -113.7, "CCSD(T)": -124.0, "ωB97M-V in C-PCM": -131.6}, "energy_without_thermal_terms_by_ωB97M-V_kJ_per_mol": -122.4}, "other_saddles_or_held_points": {"about": "These are the structures' own B3LYP-D4 energies, with no thermal terms, above the reactants' complex. None is on the paths above.", "list": [{"between": ["intermediate 1", "an intermediate with the bond broken and a new group on the centre"], "is_a_saddle": true, "energy_kJ_per_mol": 105.9, "changing_bonds_ang": ["Si–O 3.02"]}]}, "starts_in_the_search": 8635, "series": ["Si–SiH₃, with F or SiH₃ on the centre, in which what changes is the number of SiH₃ groups on the centre", "MF with three M′H₃ groups, one of which leaves, in which what changes is the elements M and M′", "Si(SiH₃)₂F–SiH₃ with each etchant"], "structures_ang": {"the separate cluster": ["F -0.665 1.652 -1.387", "Si -0.177 0.442 -0.370", "Si -0.262 -1.583 -1.567", "Si 2.020 0.928 0.317", "Si -1.659 0.408 1.457", "H 0.639 -1.534 -2.748", "H 0.185 -2.668 -0.656", "H -1.647 -1.870 -2.024", "H 2.937 0.975 -0.852", "H 2.462 -0.149 1.241", "H 2.073 2.232 1.028", "H -1.228 -0.676 2.378", "H -1.630 1.705 2.182", "H -3.047 0.138 1.001"], "the reactants' complex": ["F 2.529 -3.045 0.197", "Si 1.582 -1.649 0.104", "Si 1.613 -1.130 -2.182", "Si -0.491 -2.368 0.934", "Si 2.732 -0.136 1.476", "F 0.255 0.325 -0.021", "N -2.038 0.540 -1.406", "O -1.026 1.438 2.025", "O -3.502 1.362 0.861", "O 1.023 2.687 -1.022", "H 2.382 -2.142 -2.961", "H 2.245 0.195 -2.420", "H 0.235 -1.089 -2.740", "H -0.473 -3.826 1.241", "H -1.578 -2.132 -0.053", "H -0.843 -1.649 2.187", "H 1.881 0.314 2.609", "H 3.162 1.064 0.711", "H 3.956 -0.760 2.055", "H -2.354 -0.356 -1.792", "H -1.104 0.420 -0.940", "H -1.966 1.226 -2.163", "H -2.715 0.875 -0.680", "H -0.502 1.003 1.308", "H -0.949 0.842 2.785", "H -2.656 1.440 1.372", "H -3.881 2.253 0.855", "H 0.786 1.806 -0.650", "H 1.698 2.491 -1.688"], "saddle 1": ["F -1.079 2.338 0.777", "Si -1.034 0.654 0.766", "Si -2.866 0.027 2.110", "Si -1.447 0.132 -1.494", "Si 1.045 0.223 1.791", "F -0.251 -2.210 -0.611", "N 2.053 -1.626 -1.575", "O 2.558 1.173 -1.450", "O 0.706 3.227 -1.275", "O -0.777 -2.437 1.873", "H -3.857 1.141 2.102", "H -3.541 -1.184 1.577", "H -2.463 -0.217 3.518", "H -0.254 -0.055 -2.349", "H -2.424 -0.968 -1.660", "H -2.126 1.367 -2.002", "H 1.761 -0.953 1.249", "H 0.843 0.034 3.251", "H 1.903 1.425 1.607", "H 2.104 -1.919 -2.555", "H 2.206 -0.595 -1.520", "H 2.797 -2.102 -1.056", "H 1.089 -1.886 -1.162", "H 3.180 1.370 -0.734", "H 1.862 1.868 -1.375", "H 0.172 3.326 -2.079", "H 0.055 3.133 -0.557", "H -1.632 -2.884 1.944", "H -0.583 -2.401 0.889"], "intermediate 1": ["F -0.320 -0.636 0.666", "Si -1.090 -1.673 -1.101", "Si 0.277 -3.346 -0.194", "Si -3.085 -1.237 0.048", "Si -0.021 0.155 -2.102", "F -1.694 -2.480 -2.485", "N -0.919 1.854 1.453", "O 1.013 3.547 0.322", "O 3.118 1.823 0.107", "O 2.149 -0.294 1.516", "H 1.693 -2.895 -0.114", "H -0.160 -3.699 1.185", "H 0.255 -4.598 -1.003", "H -4.285 -1.746 -0.675", "H -3.276 0.227 0.244", "H -3.073 -1.871 1.394", "H -0.175 0.162 -3.585", "H -0.578 1.438 -1.593", "H 1.437 0.148 -1.808", "H -0.217 2.511 1.031", "H -0.891 1.930 2.475", "H -0.703 0.866 1.163", "H -1.860 2.103 1.130", "H 1.795 2.948 0.196", "H 0.740 3.794 -0.575", "H 3.198 1.533 -0.815", "H 2.794 1.022 0.594", "H 1.234 -0.475 1.183", "H 2.643 -1.110 1.345"], "held point 1": ["F -1.368 0.494 0.133", "Si -1.049 0.353 1.728", "Si -0.980 -1.946 2.225", "Si 0.614 1.916 2.300", "Si 2.447 -1.163 1.525", "F -2.444 0.928 2.381", "N -1.191 -1.237 -2.192", "O 1.239 -0.078 -1.366", "O 0.054 2.358 -1.946", "O -2.293 1.266 -2.861", "H 0.032 -2.250 3.263", "H -2.317 -2.351 2.751", "H -0.718 -2.725 0.991", "H 1.439 1.414 3.424", "H 1.461 2.257 1.134", "H -0.071 3.162 2.754", "H 2.613 -1.107 3.032", "H 2.664 -2.659 1.337", "H 3.848 -0.697 1.141", "H -0.239 -0.931 -1.885", "H -1.717 -0.383 -2.498", "H -1.117 -1.903 -2.967", "H -1.677 -1.683 -1.407", "H 1.447 -0.314 -0.415", "H 2.049 -0.282 -1.860", "H 0.613 2.821 -2.587", "H 0.548 1.535 -1.719", "H -2.420 1.450 -3.804", "H -1.467 1.751 -2.608"], "intermediate 2": ["F -0.873 0.201 3.822", "Si -0.696 0.713 2.266", "Si -1.546 -1.060 0.975", "Si 1.421 1.735 2.211", "Si 2.221 -1.875 1.099", "F -1.813 1.914 2.233", "N -0.685 -0.967 -3.118", "O 1.465 -0.047 -1.558", "O -0.404 1.601 -0.398", "O -2.433 1.032 -2.174", "H -0.700 -1.394 -0.188", "H -1.688 -2.260 1.840", "H -2.901 -0.672 0.493", "H 2.283 1.234 1.120", "H 1.220 3.200 2.034", "H 2.102 1.514 3.514", "H 1.192 -1.270 2.069", "H 1.917 -3.335 1.437", "H 3.422 -1.723 2.033", "H -0.965 -1.920 -2.863", "H 0.191 -0.709 -2.604", "H -0.528 -0.922 -4.130", "H -1.437 -0.291 -2.839", "H 1.793 -0.665 -0.826", "H 2.267 0.324 -1.959", "H 0.329 1.097 -0.833", "H -0.168 2.537 -0.490", "H -1.784 1.303 -1.479", "H -3.203 0.703 -1.686"], "saddle 2": ["F -2.689 -0.579 -0.675", "Si -2.025 -0.461 0.826", "Si -1.977 -2.424 2.112", "Si -0.668 1.402 1.311", "Si 2.417 -1.188 1.300", "F -3.431 0.212 1.500", "N 0.317 0.458 -2.362", "O -0.332 -1.269 -0.151", "O -1.630 2.510 -1.998", "O 2.887 1.345 -1.510", "H -0.752 -2.400 2.957", "H -3.159 -2.572 3.004", "H -1.898 -3.625 1.236", "H -0.030 1.171 2.636", "H 0.408 1.652 0.322", "H -1.503 2.629 1.420", "H 3.396 -0.145 0.767", "H 2.494 -0.827 2.770", "H 3.349 -2.386 1.291", "H 0.062 -0.255 -1.650", "H 0.302 0.039 -3.297", "H -0.367 1.243 -2.313", "H 1.277 0.806 -2.143", "H 0.652 -1.282 0.388", "H -0.446 -2.160 -0.527", "H -2.095 2.812 -2.794", "H -1.260 3.319 -1.610", "H 3.066 0.813 -0.711", "H 3.637 1.161 -2.098"], "the products' complex": ["F 2.638 2.386 -0.951", "Si 1.145 1.577 -0.541", "Si -0.119 2.712 -2.174", "Si 1.224 2.229 1.721", "Si -2.093 -0.638 2.236", "F -0.384 0.693 -0.129", "N -1.218 -1.397 -1.689", "O 1.744 -1.983 0.860", "O 1.801 0.060 -0.955", "O -0.295 -3.506 -0.109", "H 0.660 3.620 -3.065", "H -1.179 3.544 -1.534", "H -0.829 1.738 -3.055", "H 2.382 3.101 2.072", "H 1.295 1.033 2.611", "H -0.008 2.973 2.111", "H -2.151 0.835 2.373", "H -0.699 -1.114 2.382", "H -2.642 -1.054 0.923", "H -0.940 -0.558 -1.136", "H -2.235 -1.409 -1.815", "H -0.911 -2.258 -1.170", "H -0.767 -1.367 -2.609", "H 1.761 -1.229 0.220", "H 1.459 -1.587 1.698", "H 2.709 0.126 -1.288", "H -2.921 -1.250 3.308", "H 0.476 -3.015 0.280", "H 0.093 -4.263 -0.574"]}, "run_times": ["search by a learned potential (OrbMol-v2) plus a model of solvation (29 atoms): 774 s on 32 vCPUs (Intel Xeon).", "convergence of saddles, with the descents to their ends, by B3LYP-D4 in C-PCM water, in PySCF, 8 runs (29 atoms): 235 to 2,585 s each on 8 vCPUs (AMD EPYC, Intel Xeon).", "relaxation of the lowest candidates by B3LYP-D4 in C-PCM water, in PySCF, 5 runs (29 atoms): 50 to 667 s each on 8 vCPUs (AMD EPYC).", "vibrations by B3LYP-D4 in C-PCM water, in PySCF, 7 runs (29 atoms): 415 to 555 s each on 32 vCPUs (AMD EPYC).", "def2-TZVPD single points in PySCF, in four functionals in SMD water, and in ωB97M-V also in C-PCM and a vacuum, 15 runs (2 to 29 atoms): 11 to 1,506 s each on 4 vCPUs (AMD EPYC, Intel Xeon).", "search by a learned potential (OrbMol-v2) plus a model of solvation, 3 runs (11 to 15 atoms): 17 to 397 s each on 16 vCPUs (AMD EPYC).", "relaxation of the lowest candidates by B3LYP-D4 in C-PCM water, in PySCF, 5 runs (2 to 15 atoms): 12 to 152 s each on 4 vCPUs (AMD EPYC).", "vibrations by B3LYP-D4 in C-PCM water, in PySCF (14 atoms): 146 s on 16 vCPUs (AMD EPYC).", "vibrations by B3LYP-D4 in C-PCM water, in PySCF, 4 runs (2 to 15 atoms): 7 to 250 s each on 4 vCPUs (AMD EPYC).", "search by a learned potential (OrbMol-v2) plus a model of solvation, 2 runs (2 to 5 atoms): 11 to 16 s each on 4 vCPUs (AMD EPYC)."]}